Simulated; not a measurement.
{"formula": "Sc4OsCl4", "space_group": "C2/c", "property": "Mössbauer parameters", "of": {"nucleus": "189Os"}, "method": {"name": "r²SCAN", "program": "dft", "known_error": "These runs use's own PAW data, which differ from the ground state's."}, "notes": ["The parameters are for atoms at rest. Velocities are for the γ ray of 36.2 keV. The coupling is eQVzz, for the ground level's tabulated quadrupole moment Q of +860 mb (Stone, IAEA, INDC(NDS)-0833, 2021).", "The isomer shift is against a source of ¹⁸⁹Ir, from the density at the nucleus by a straight line that is fitted to the measured shifts of 5 sites. So few sites, none of them in an alloy, make the known error itself unsure, and three of them are complex ions, which we calculated in salts of our own choice. We haven't compared this nucleus's calculated couplings with measured ones.", "Spin–orbit coupling is left out, which can move the gradients at and beside Os. In our tests it moved some heavy elements' by next to nothing, and Bi's in Bi₂Se₃ by over half.", "The remaining notes are on the crystal's structure and ground state.", "With spin–orbit coupling a gap in r²SCAN is usually too narrow, so it needn't be nearer the real one than the gap without."], "structure": {"cell": {"a": 11.408, "b": 11.266, "c": 6.147, "beta": 90.77}, "sites": [["Sc", "8f", 0.0774, 0.1822, 0.484], ["Sc", "8f", 0.1803, 0.0772, 0.0135], ["Os", "4e", 0, 0.9903, 0.25], ["Cl", "8f", 0.1205, 0.3025, 0.1011], ["Cl", "8f", 0.1944, 0.3867, 0.6022]], "relaxed_in": "r²SCAN", "starting_structure": "a calculated one from the Materials Project"}, "values": {"sites": {"Os": {"isomer_shift_mm_per_s": -1.79, "quadrupole_coupling_mm_per_s": 10.01, "Vzz_1e21_V_per_m2": 14.1, "asymmetry": 0.03, "Vzz_axis": "along c"}}}, "ground_state": {"method": "r²SCAN", "program": "dft", "energy_above_hull_meV_per_atom": 0, "magnetic_order": "none"}, "notes_on_the_results": {"notes": ["By Löwdin's projections in the DFT code, Os's d orbitals hold 7.06 electrons, and dxy + dx²−y² − (dxz + dyz)/2 − dz² is +0.07, with z along the axis of Vzz. These counts move charge from anions to cations, so they compare only between sites with like neighbours, and to about 0.03 electron. A positive imbalance makes Vzz more positive, but uneven p orbitals, which aren't counted, often outweigh it.", "The remaining notes are on the crystal's structure and ground state.", "At its size, the gap in r²SCAN is typically 20 to 40% too narrow, by our tests, and can be under half the real one."]}, "run_times": {"this_property": ["r²SCAN single point with electric field gradients (18 atoms, 96 k-points): 68 s on 4 vCPUs (Intel Xeon).", "r²SCAN single point (18 atoms, 96 k-points): 12 s on 16 vCPUs (AMD EPYC).", "Together these used 7.7 vCPU-minutes."]}}